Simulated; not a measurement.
{"formula": "ScIrPdSn", "space_group": "F-43m", "property": "orbital make-up of the electronic states", "method": {"name": "r²SCAN, with Löwdin's projections of the states", "program": "our DFT code", "known_error": "In our tests on 61 crystals, our DFT code and VASP agreed within 0.05 eV on a centre and 1 point on a share nine times in ten, but another choice of orbitals often changes a share by 10 to 60% of itself, and typically moves a centre by 0.1 eV, or by 0.3 for an early metal's d and 0.7 for a metal's p."}, "notes": ["Our DFT code projects the states on free atoms' orbitals, made orthogonal by Löwdin's method, and our own script averages over energy, so counts and shares are approximate.", "A shell's centre is the mean energy of the middle 80% of its filled states, over all its element's atoms, and its marks are the means around their 10% and 90% points. Its count includes its share of the bonds, so a formally empty shell has one too.", "Energies are from the Fermi level, and states are counted down to −12 eV, or −17 for Sc 3d, Sn 5s and Sn 5p. A shell may have gaps between its marks, so its centre is a mean and needn't be a level. Weight in a distant band can pull a mark far out, and the centre too.", "Densities of states are of both spins, and are converged to about 5%, except beside narrow peaks and in dips. Those at the Fermi level are averaged over about 0.1 eV, so beside a steep edge they take in its tail.", "The rest of the states lies in shells that aren't named, such as most elements' outer s, or in no orbital, as between the atoms. Most metals' empty p shells aren't projected on, so their neighbours' counts and shares take in part of that weight.", "The d shell of Sc is wide enough to take in part of the neighbours' states, so its weight in the filled states and at the Fermi level can be too high.", "These states are calculated without spin–orbit coupling, which would split Ir 5d and Sn 5p."], "values": {"filled_shells": {"Sc 3d": {"electrons_per_atom": 1.8, "centre_eV": -2.86, "lower_mark_eV": -6.0, "upper_mark_eV": -0.4}, "Ir 5d": {"electrons_per_atom": 8.2, "centre_eV": -2.79, "lower_mark_eV": -4.7, "upper_mark_eV": -1.3}, "Pd 4d": {"electrons_per_atom": 9.3, "centre_eV": -3.64, "lower_mark_eV": -5.1, "upper_mark_eV": -1.9}, "Sn 5s": {"electrons_per_atom": 1.3, "centre_eV": -8.67, "lower_mark_eV": -9.9, "upper_mark_eV": -3.2}, "Sn 5p": {"electrons_per_atom": 2.9, "centre_eV": -4.17, "lower_mark_eV": -6.1, "upper_mark_eV": -0.9}}, "states_at_the_fermi_level_per_eV_per_atom": 0.59, "mean_states_per_eV_per_atom_in_ranges_from_the_fermi_level": {"−1.5 to 0 eV": 0.43, "−0.3 to 0 eV": 0.56, "0 to 0.3 eV": 0.55, "0 to 1.5 eV": 0.4}, "shares_at_the_fermi_level_percent": {"Ir 5d": 31, "Sn 5p": 21, "Sc 3d": 20, "Pd 4d": 15, "Sn 5s": 3, "the rest": 10}, "states_at_the_fermi_level_per_eV_per_atom_of_its_element": {"Sc 3d": 0.47, "Ir 5d": 0.74, "Pd 4d": 0.37, "Sn 5s": 0.06, "Sn 5p": 0.49}}, "structure": {"cell": {"a": 6.487}, "sites": [["Sc", "4a", 0, 0, 0], ["Ir", "4c", 0.25, 0.25, 0.25], ["Pd", "4d", 0.75, 0.75, 0.75], ["Sn", "4b", 0.5, 0.5, 0.5]], "relaxed_in": "r²SCAN", "starting_structure": "a calculated one from the Alexandria database"}, "ground_state": {"method": "r²SCAN", "program": "our DFT code", "energy_above_hull_meV_per_atom": 50, "magnetic_order": "none"}, "notes_on_the_results": {"notes": ["Within 1.5 eV of the Fermi level the density of states, per eV and atom and averaged over about 0.1 eV, is highest (0.63) at −0.50 eV. It stays above half of that from −0.97 to +0.93 eV. Within 1.5 eV of the Fermi level it is lowest (0.18) at −1.10 eV."]}, "run_times": {"this_property": ["Our DFT code, r²SCAN single point with density of states (4 atoms, 10×10×10 k-mesh, 18×18×18 k-mesh for the density of states): 26 s on 4 vCPUs (Intel Xeon)."]}}